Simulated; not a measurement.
{"formula": "MnPSe3", "space_group": "R-3", "property": "relaxed structure and ground state", "method": {"name": "PBE+U (U = 3.9 eV on Mn)", "program": "dft", "in_general": "The crystal is relaxed with density functional theory in a plane-wave PAW code, using PBE+U, with spin. That is PBE, a GGA functional, with Dudarev's U of 2.4 eV on V, 2.8 eV on Cr, 3.9 eV on Mn, 3.5 eV on Fe, 3.32 eV on Co, 6.2 eV on Ni, 4.38 eV on Mo and 6.2 eV on W. DFT starts from a learned potential's guess (PET-MAD or PET-OMat) where that lies near the starting structure, and from the starting structure too where the guess goes far. A few collinear magnetic orders are tried wherever a moment survives, and the relaxation keeps the starting symmetry unless such an order, or an order of the orbitals, lowers it. All this is at 0 K, for perfectly ordered crystals, without zero-point energy, spin–orbit coupling or long-range dispersion forces. Each U acts on the metal's d orbitals, made orthogonal to its neighbours' orbitals. The values are those that Wang et al. use (2021, Sci. Rep. 11, 15496), but we refitted V's, Cr's and Fe's to measured enthalpies, since theirs act on other orbitals and are too strong on these. With a U the d electrons can settle in several states. So where a magnetic ion's electrons have a choice of orbitals, or a magnet has little or no gap, the DFT code searches for the lowest state within the cell. Where its orbitals have less symmetry than the crystal, the atoms are free to follow.", "caveats": ["The U was chosen for oxides and halides. In our tests with r²SCAN and its own U on 17 magnetic insulators of Cr to Ni with S, Se or Te, the gaps missed the measured ones by 0.6 eV on average with that U, and by 0.7 without. Those of Cr and Mn stayed too narrow, and those of FePS₃, La₂Co₂O₃Se₂ and NiS₂ became about 1 eV too wide. It also gave gaps of about 1.5 eV to NiS, which is probably a metal (Panda et al., arXiv:1311.7443), and to FeS as it relaxed from NiS's structure, though its real form has 0.04 (quoted by Ricci and Bousquet, arXiv:1511.01327).", "The reference energies of O₂, F₂, Cl₂ and each metal with a U, and most values of U, were fitted to measured formation enthalpies, which may have included this crystal's."]}, "notes": ["The U was chosen for oxides and halides. In our tests with r²SCAN and its own U on 17 magnetic insulators of Cr to Ni with S, Se or Te, the gaps missed the measured ones by 0.6 eV on average with that U, and by 0.7 without. Those of Cr and Mn stayed too narrow, and those of FePS₃, La₂Co₂O₃Se₂ and NiS₂ became about 1 eV too wide. It also gave gaps of about 1.5 eV to NiS, which is probably a metal (Panda et al., arXiv:1311.7443), and to FeS as it relaxed from NiS's structure, though its real form has 0.04 (quoted by Ricci and Bousquet, arXiv:1511.01327)."], "caution": "Some of these results are doubtful; see the notes after them.", "structure": {"cell": {"a": 6.469, "c": 23.158}, "sites": [["Mn", "6c", 0, 0, 0.1668], ["P", "6c", 0, 0, 0.4515], ["Se", "18f", 0.004, 0.3379, 0.2417]], "relaxed_in": "PBE+U (U = 3.9 eV on Mn)", "starting_structure": "a calculated one from the Materials Project", "before_relaxation": {"space_group": "R-3", "cell": {"a": 6.4, "c": 20.716}, "sites": [["Mn", "6c", 0, 0, 0.1676], ["P", "6c", 0, 0, 0.4464], ["Se", "18f", 0.0017, 0.3378, 0.2488]]}}, "values": {"volume_Å3_per_atom": 27.98, "density_g_per_cm3": 3.83, "formation_energy_eV_per_atom": -0.455, "band_gap_eV": 1.89, "least_direct_gap_eV": 1.89, "magnetic_order": "antiferromagnetic", "net_spin_moment_μB_per_formula_unit": 0.0, "largest_atomic_spin_moment_μB": 4.53}, "notes_on_the_results": {"notes": ["Relaxed MnPSe₃: space group R-3, 10 atoms in the primitive cell, 27.98 Å³ per atom, 3.83 g/cm³", "Neighbours: Mn has 6 Se at 2.78 Å [MnSe₆ octahedron, angles 85 to 96°]. P has 3 Se at 2.22 Å and 1 P at 2.25 Å. Se has 1 P at 2.22 Å and 2 Mn at 2.78 Å. The shortest Mn–Mn distance is 3.73 Å.", "The strongest bonds, judged by their lengths, form layers, and the shortest contact between those is Se–Se at 4.75 Å.", "Formation energy: −0.455 eV per atom, from Mn's fitted energy, black P (space group Cmce; measured enthalpies usually start from red P or else from white P, which lies higher) and trigonal Se (space group P3_121).", "Magnetism: antiferromagnetic, with no net moment. Spins are opposed in all of the Mn–Mn pairs at 3.73 Å. The spins form alternating (101) layers, 1.8 to 3.6 Å apart. The moments within atomic spheres, whose radii are about 0.4 of each atom's shortest bond and so grow with it, are Mn ±4.53 μB.", "This is the lowest state found from 13 collinear starts. On the structure relaxed from parallel spins, rougher runs with fewer k-points give the states these energies in meV per Mn, by the share of Mn–Mn pairs that are opposed: this order (all at 3.74 Å and all at 7.72 Å), −22; all at 3.74 Å and none at 7.72 Å, −22; 1/3 at 3.74 Å and all at 7.72 Å, −14.0; 1/3 at 3.74 Å and none at 7.72 Å, −14.0; parallel, 0. With each relaxed and with the full k-points, this state lies 22 meV per Mn below parallel spins. The list leaves out further states, from −10.6 up.", "Occupations of the d shells' natural orbitals, out of 1 for each spin, with U = 3.9 eV on Mn: Mn, majority 1.00 × 3, 0.99 × 2 and minority 0.12 × 2, 0.02 × 3.", "Band gap (PBE+U): 1.89 eV, direct, at a point near k = (0.66, −0.33, 0.52). Here k is in the reciprocal axes of the conventional cell.", "The formation energy rests on energies that were fitted to oxides and halides. In our tests in r²SCAN+U such fitted energies missed the enthalpies of 11 chalcogenides and nitrides of Ti, Cr, Mn, Ce and uranium by 0.05 eV per atom on average. Several other such compounds missed by 0.25 to 0.8, and crystals like those get no formation energy here."], "on_the_method": {"caveats": ["The formation energy rests on energies that were fitted to oxides and halides. In our tests in r²SCAN+U such fitted energies missed the enthalpies of 11 chalcogenides and nitrides of Ti, Cr, Mn, Ce and uranium by 0.05 eV per atom on average."]}}, "run_times": {"this_calculation": ["PBE+U single point, 13 runs (spin-polarised): from 4 s (10 atoms, 25 k-points, light settings) to 18 s (20 atoms, 16 k-points, light settings) on 4 vCPUs (AMD EPYC), summing to 2.1 min.", "PBE+U single point, 3 runs (20 atoms, spin-polarised, light settings): from 7 s (98 k-points) to 12 s (100 k-points) on 16 vCPUs, summing to 27 s.", "PBE+U relaxation, 4 runs (10 atoms, spin-polarised): from 14 s (36 k-points, 6 steps) to 40 s (50 k-points, 10 steps) on 4 vCPUs (AMD EPYC), summing to 97 s.", "PBE+U relaxation, 2 runs (10 atoms, 196 k-points, spin-polarised): 16 s (4 steps) and 29 s (5 steps) on 16 vCPUs (Intel Xeon).", "PBE+U single point with band energies, 3 runs (10 atoms, 196 k-points, spin-polarised): from 13 s (bands at 51 k-points) to 28 s (bands at 45 k-points) on 16 vCPUs (AMD EPYC), summing to 54 s.", "Together these used 49 vCPU-minutes."]}}